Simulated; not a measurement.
{"formula": "TiMoN2", "space_group": "P4/mmm", "property": "core-level shift in X-ray photoemission", "of": {"line": "Mo 3d", "reference": "molybdenum, in space group 229"}, "method": {"name": "r²SCAN without spin–orbit coupling, with a core electron lifted to the Fermi level on one atom in a supercell of 64 atoms, and the valence electrons relaxed (ΔSCF). Our own script subtracts the reference crystal's result", "program": "VASP 6.6.1", "known_error": "Our only tests on magnets were ten lines of Fe, Co, Ni, NiO, Co₃Sn₂S₂, CuBi₂O₄ and VN (to which r²SCAN gives moments), of which divalent Cu's lay 1.5 eV below the measured one, and the others from 0.7 below to 0.4 above, while in ionic oxides without moments most lines were about 1 eV too high."}, "notes": ["A positive shift is a higher binding energy than the reference's. The initial-state part is from the level's depth in the ground state, and the screening part is positive where the hole is screened less well than in the reference. Satellites, vibrations and surfaces are left out.", "The level's depth is from the crystal's own cell, and the screening part from two runs of the supercell with the same settings, with the hole and without. There the hole's atom is a species of its own, and the others may have softer PAW files.", "The reference was calculated at its measured structure."], "caution": "The crystal's structure or ground state is in some doubt; see the notes after the results.", "values": {"binding_energy_from_the_fermi_level_eV": 228.56, "binding_energy_shift_eV": 0.66, "initial_state_part_eV": 0.96, "screening_part_eV": -0.3, "counted_from": "the Fermi level", "reference_counted_from": "the Fermi level"}, "structure": {"cell": {"a": 3.03, "c": 4.3}, "sites": [["Ti", "1a", 0, 0, 0], ["Mo", "1d", 0.5, 0.5, 0.5], ["N", "1b", 0, 0, 0.5], ["N", "1c", 0.5, 0.5, 0]], "relaxed_in": "r²SCAN", "starting_structure": "an ordered model of a disordered alloy, made by putting other elements into a structure from the Materials Project or the Crystallography Open Database and relaxing it with the learned potential PET-OMat"}, "ground_state": {"method": "r²SCAN", "program": "our DFT code", "energy_above_hull_meV_per_atom": 195, "magnetic_order": "antiferromagnetic"}, "notes_on_the_results": {"notes": ["The spins were started in the crystal's antiferromagnetic order. The reference, molybdenum, is calculated with no moments allowed, so any shift includes what the moments themselves do. The calculated moment on Mo, if it is real, would split the line into a multiplet. That is left out, since the level is averaged over both spins, so a spectrum's tallest peak may lie elsewhere.", "The remaining notes are on the crystal's structure and ground state.", "Only some starts reach its moments, and DFT often gives such a metal moments that the real one lacks, so this one's may not be real."]}, "run_times": {"this_property": ["VASP, r²SCAN ground state with its core levels, 2 runs: 26 s (1 atom, 24×24×24 k-mesh) and 1.9 min (8 atoms, 1,024 k-points, spin-polarised) on 16 vCPUs (AMD EPYC).", "VASP, r²SCAN ΔSCF core-level binding energy from a ground state and a core-hole run, 2 runs: 4.3 min (27 atoms, 4×4×4 k-mesh) and 83 min (64 atoms, 45 k-points, spin-polarised) on 16 vCPUs (AMD EPYC).", "Together these used 24 vCPU-hours.", "Its runs, timed or not, include those on its reference."]}}